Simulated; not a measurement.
{"formula": "BaSb2Te4", "space_group": "Cmcm", "property": "Mössbauer parameters", "of": {"nucleus": "121Sb"}, "method": {"name": "r²SCAN+rVV10", "program": "dft", "known_error": "In our tests its isomer shifts missed 16 measured ones by 0.5 mm/s on average, and its quadrupole couplings missed 83 measured ones of various elements, three of them Sb's, by 10% in the median."}, "notes": ["The parameters are for atoms at rest. Velocities are for the γ ray of 37.13 keV. The coupling is eQVzz, for the ground level's tabulated quadrupole moment Q of −543 mb (Stone, IAEA, INDC(NDS)-0833, 2021).", "The isomer shift is against InSb, from the density at the nucleus by a straight line that is fitted to the measured shifts of 16 sites. In our tests that line put InSb itself at +0.47 mm/s, and not at zero. How well it ranks similar crystals hasn't been tested.", "Spin–orbit coupling is left out, which can move the gradients at and beside Sb and Te. In our tests it moved some heavy elements' by next to nothing, and Bi's in Bi₂Se₃ by over half.", "The remaining notes are on the crystal's structure and ground state.", "Without spin–orbit coupling, a narrow gap in r²SCAN+rVV10 of a compound of Sb, Te, Hg or Tl can be too wide as well as too narrow.", "With spin–orbit coupling a gap in r²SCAN+rVV10 is usually too narrow, so it needn't be nearer the real one than the gap without."], "values": {"sites": {"Sb": {"isomer_shift_mm_per_s": -6.45, "quadrupole_coupling_mm_per_s": 2.41, "Vzz_1e21_V_per_m2": -5.49, "asymmetry": 0.2, "Vzz_axis": "towards a neighbouring Te"}}}, "structure": {"cell": {"a": 4.469, "b": 14.437, "c": 15.319}, "sites": [["Ba", "4c", 0, 0.108, 0.25], ["Sb", "8f", 0, 0.3651, 0.0664], ["Te", "4a", 0, 0, 0], ["Te", "4c", 0, 0.4335, 0.25], ["Te", "8f", 0, 0.2694, 0.6117]], "relaxed_in": "r²SCAN+rVV10", "starting_structure": "a calculated one from the Alexandria database"}, "ground_state": {"method": "r²SCAN+rVV10", "program": "dft", "energy_above_hull_meV_per_atom": 67, "magnetic_order": "none"}, "notes_on_the_results": {"notes": ["By Löwdin's projections, Sb's valence shell holds 1.92 s and 2.66 p electrons, of which the p orbital along the axis of Vzz holds 0.91 electrons, and the two across it 0.88 each on average. These counts move charge from anions to cations, so they compare only between sites with like neighbours, and to about 0.03 electron. In our tests an imbalance of under 0.2 electron followed the gradient poorly. In a few test crystals an s electron was worth about −19 mm/s of shift, and a p electron +1."]}, "run_times": {"this_property": ["r²SCAN+rVV10 single point with electric field gradients (14 atoms, 80 k-points): 42 s on 4 vCPUs (AMD EPYC).", "r²SCAN+rVV10 single point (14 atoms, 80 k-points): 59 s on 4 vCPUs (AMD EPYC).", "Together these used 6.7 vCPU-minutes."]}}